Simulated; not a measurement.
{"formula": "TlNpSnCl6", "space_group": "P-31c", "property": "magnetic ground state among collinear orders", "method": {"name": "r²SCAN+U (U = 1 eV on Np)", "program": "dft", "known_error": "Our tests don't give its error for the magnetic order of a compound of Np or Pu, and it can choose the wrong order, or give one to a crystal that really has none."}, "notes": ["The moments are spins alone, and a site's is that within a sphere whose radius is about 0.4 of its atom's shortest bond.", "The values with spin–orbit coupling rest on a further run, with no atom moved and the spins started along c. All the others leave it out. A small change in an actinide's spin doesn't show that the coupling matters little.", "The moments on neptunium are the spins alone, without the orbital moment, which opposes the spin and is usually as large or larger. The real moments on neptunium, and their order, may be quite different, or they may vanish.", "This is the lowest state found from six collinear starts.", "With spin–orbit coupling a gap in r²SCAN+U is usually too narrow, so it needn't be nearer the real one than the gap without."], "caution": "Some of these results are doubtful; see the notes after them.", "structure": {"cell": {"a": 7.424, "c": 13.048}, "sites": [["Tl", "2b", 0, 0, 0], ["Np", "2c", "1/3", "2/3", 0.25], ["Sn", "2d", "2/3", "1/3", 0.25], ["Cl", "12i", 0.0077, 0.368, 0.1348]], "relaxed_in": "r²SCAN+U (U = 1 eV on Np)", "starting_structure": "a calculated one from the Alexandria database"}, "values": {"magnetic_order": "ferromagnetic", "kind_of_order_is_decided_in_this_method": false, "net_moment_μB_per_formula_unit": 4.0, "magnetisation_T": 0.15, "site_moments_μB": {"Np": 3.71}, "with_spin_orbit": {"sizes_of_spin_moments_μB": {"Np": 3.58}, "net_spin_moment_μB_per_formula_unit": 3.88}, "without_it_on_the_same_k_points": {"sizes_of_spin_moments_μB": {"Np": 3.71}, "net_spin_moment_μB_per_formula_unit": 4.0}}, "ground_state": {"method": "r²SCAN+U", "program": "dft", "energy_above_hull_meV_per_atom": 69}, "notes_on_the_results": {"notes": ["The magnetic order is undecided, since the lowest states are too close to rank with confidence. One of them has opposed spins and no net moment, and the values are for another. The spins lie 7.4 Å or more apart and hardly couple, so they would be paramagnetic at all but the lowest temperatures.", "The electrons with a U may settle in several states, and this is the lowest that a search found in this cell."]}}